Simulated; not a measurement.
{"formula": "Sc2Ti4N3S3", "space_group": "C2/c", "property": "relaxed structure and formation energy", "method": {"name": "r²SCAN", "program": "dft", "known_error": "On compounds other than oxides and halides in our tests, it missed measured formation enthalpies by 0.06 eV per atom and volumes by 1.6% on average. Its competing phases and elements may have used any of our builds. Put on one zero, their energies agreed within 0.13 meV per atom in nine of ten, but about one magnetic run in fifty ended in another state."}, "notes": ["A learned potential took the relaxation's first steps, and DFT finished it. No distortion of lower symmetry was looked for, except any that an order of spins or orbitals brings, so the crystal may be unstable against one.", "The hull is built from a list of measured and predicted phases of these elements, in the same method. Most of those were relaxed by a learned potential and then loosely by DFT, which in a few left the potential's cell as it was.", "In our tests the cohesive energies of 22 transition metals missed by 0.4 eV per atom on average, and a compound carries its elements' errors in proportion.", "The states at the Fermi level are averaged over about 0.1 eV.", "A label such as Ti1 counts that element's sites, in the structure's order.", "Our list of phases has no other structure of this formula, so none was compared."], "values": {"formation_energy_eV_per_atom": -1.869, "energy_above_hull_meV_per_atom": 111, "cohesive_energy_eV_per_atom": 6.04, "band_gap_eV": 0.0, "states_at_fermi_level_per_eV_per_atom": 0.43, "unenhanced_sommerfeld_coefficient_mJ_per_K2_per_mol_of_atoms": 1.01, "density_g_per_cm3": 4.53, "volume_Å3_per_atom": 12.82, "magnetic_order": "none", "dimensions_of_bonding": 3, "is_polar": false, "nearest_neighbours_Å": {"Ti–N": 2.13, "Sc–N": 2.21, "Ti–S": 2.55}, "neighbours": {"Sc": "3 N (2 at 2.21 and 1 at 2.22 Å), 3 S (1 at 2.55 and 2 at 2.56 Å), 8 Ti at 2.91 to 3.26 Å and 2 Sc at 2.98 and 3.29 Å [ScN₃S₃ octahedron, angles 83 to 95°]", "Ti1 and Ti2": "3 N at 2.13 to 2.15 Å, 3 S at 2.55 Å, 5 Ti (2 at 2.80 to 2.81 and 3 at 3.24 Å) and 4 Sc at 2.91 to 3.26 Å [TiN₃S₃ octahedron, angles 77 to 99°]", "N1 and N2": "4 Ti at 2.13 to 2.15 Å and 2 Sc at 2.21 to 2.22 Å", "S1 and S2": "4 Ti at 2.55 Å and 2 Sc at 2.55 to 2.56 Å"}, "lowest_mixture_of_other_formulas": [{"formula": "Ti6N5", "space_group": "C2/m", "share_of_atoms": 0.367, "formation_energy_eV_per_atom": -1.854, "structure_is_from": "Alexandria"}, {"formula": "Sc5S6", "space_group": "C2/m", "share_of_atoms": 0.367, "formation_energy_eV_per_atom": -2.213, "structure_is_from": "Alexandria"}, {"formula": "TiN", "space_group": "Fm-3m", "share_of_atoms": 0.167, "formation_energy_eV_per_atom": -1.943, "structure_is_from": "the Materials Project"}, {"formula": "TiS", "space_group": "P-6m2", "share_of_atoms": 0.1, "formation_energy_eV_per_atom": -1.651, "structure_is_from": "the Materials Project"}], "energy_above_that_mixture_meV_per_atom": 111}, "structure": {"cell": {"a": 9.71, "b": 5.623, "c": 11.718, "beta": 105.93}, "sites": [["Sc", "8f", 0.0477, 0.082, 0.896], ["Ti", "8f", 0.1145, 0.4171, 0.0927], ["Ti", "8f", 0.219, 0.4171, 0.4073], ["N", "4c", 0.25, 0.25, 0], ["N", "8f", 0.0841, 0.252, 0.5001], ["S", "4e", 0, 0.5693, 0.25], ["S", "8f", 0.1741, 0.0916, 0.2502]], "relaxed_in": "r²SCAN", "before_relaxation": {"source": "a calculated one from the Open Quantum Materials Database", "space_group": "C2/c", "cell": {"a": 9.695, "b": 5.609, "c": 11.751, "beta": 105.87}, "sites": [["Sc", "8f", 0.0477, 0.0824, 0.8956], ["Ti", "8f", 0.1147, 0.4163, 0.0934], ["Ti", "8f", 0.219, 0.4169, 0.4065], ["N", "4c", 0.25, 0.25, 0], ["N", "8f", 0.0841, 0.2521, 0.5], ["S", "4e", 0, 0.5683, 0.25], ["S", "8f", 0.1744, 0.0913, 0.2502]]}}, "notes_on_the_results": {"notes": ["Through its 3 N and 3 S, Sc shares a face with 1 Sc, edges with 1 Sc and 8 Ti, and corners with 1 Sc (Sc–N–Sc 180°) and 8 Ti. Through its 3 N and 3 S, each Ti shares a face with 1 Ti, edges with 4 Sc and 5 Ti, and corners with 4 Sc and 5 Ti (Ti–N/S–Ti 141 to 180°).", "The formation energy is relative to hcp Sc (ferromagnetic in r²SCAN, unlike the real metal; the moments lower that metal by about 40 meV per Sc atom), ω-Ti (lower in r²SCAN than its usual form), N₂ molecules and orthorhombic S₈.", "No lower state came from starting with parallel or opposed spins."]}, "run_times": {"relaxation_and_ground_state": ["The learned potential PET-MAD, first guess at the structure, which DFT may not use (24 atoms): 13 s on 4 vCPUs (Intel Xeon).", "r²SCAN single point (24 atoms, 32 k-points, spin-polarised): 36 s on 4 vCPUs (Intel Xeon).", "r²SCAN single point, 11 runs: from 9 s (24 atoms, 120 k-points, light settings) to 59 s (48 atoms, 60 k-points, spin-polarised, light settings) on 16 vCPUs (Intel Xeon), summing to 6.3 min.", "r²SCAN relaxation (24 atoms, 144 k-points, 5 steps): 12 s on 16 vCPUs (AMD EPYC).", "r²SCAN single point with band energies (24 atoms, 144 k-points, bands at 219 k-points): 82 s on 16 vCPUs (Intel Xeon).", "Together these used 2.1 vCPU-hours."]}}